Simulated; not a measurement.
{"material": "BaZr₀.₇₅Sn₀.₂₅O₃/BaZrO₃ on BaZrO₃(001)", "family": "junctions of perovskite oxides", "design": {"substrate": "BaZrO3", "face": "001", "first": "BaZr0.75Sn0.25O3", "second": "BaZrO3"}, "junction": "BaZr₀.₇₅Sn₀.₂₅O₃/BaZrO₃ on BaZrO₃(001)", "structure": "perovskite", "substrate": "BaZrO₃", "face": "(001)", "method": {"program": "dft", "version": "0.2.0 for most permittivities and relaxations of superlattices", "settings": "PAW at 520 eV. Each layer is relaxed in r²SCAN as a strained bulk crystal. Its band edges are those of a dielectric-dependent hybrid, which is PBE0 with its share of exact exchange set once to the inverse of the layer's electronic permittivity in r²SCAN. r²SCAN adds the shifts from a finer k-mesh and from spin–orbit coupling. The potentials at the atoms of an r²SCAN superlattice line up the two layers, whose middles are held while the interfaces relax, and the barriers are the mean of its two interfaces'."}, "check_against_measurements": {"summary": "The barrier for holes was compared with five measured junctions (Schafranek et al., 2011; Treske et al., 2015; Baniecki et al., 2017; Kim et al., 2019; Hoffmann et al., 2026), which are too few for a verdict. Two of the five are photoemission values that their authors think 0.3 and 0.4 eV too small, and two more junctions were left out since laboratories disagree. Its mean error was 0.58 eV in a value, more than the measured values' mean size of 0.34 eV, and 0.43 eV in a change between two junctions, which beats predicting no change (0.73 eV) only through one of the five. Two barriers calculated as 1.1 eV were measured as 0.16 and 0.30 eV, and one calculated as −0.54 eV as 0.15 eV. HSE06, which hadn't been chosen beforehand, did better on the same five, with 0.37 eV in a value and 0.16 eV in a change. The barrier for electrons did worse than predicting no change, with a mean error of 1.2 eV on six junctions, whose values were derived from valence offsets and gaps, or from tunnelling fits that their authors call underestimates (Kim et al., 2017 and 2019; Cho et al., 2021). Alloys and the gaps are unchecked.", "properties": {"barrier for holes": {"bar": "missed, with too few cases, an error in a change of 0.43 eV, against a bar of 0.35 and 0.73 for predicting no change, and an error in a value of 0.58 eV, against a bar of 0.17", "least_change_taken_as_resolved": "0.75 eV"}}, "failed": {"barrier for electrons": "an error in a change of 0.83 eV, against a bar of 0.13 and 0.27 for predicting no change"}}, "warnings": "An alloy is one small ordered cell, the interfaces are undoped, and the atoms don't vibrate. Whether a layer could be grown, or would relax its strain, separate or take another structure, is untested. Each bulk layer keeps a centre of inversion, so a ferroelectric is calculated unpolarised. The superlattice's free planes can polarise. In five junctions with a titanate, barring their moves in the plane changed the r²SCAN line-up by up to 0.05 eV. Relaxed in the DFT code's r²SCAN, eleven alloys' lattice constants lay from 0.1% below to 0.8% above the interpolated ones, so an alloy's strains can be out by that much. Two B cations in equal amounts are in rock-salt order, whose gap may be far from a random alloy's. The layers share an AO plane at one interface and a BO₂ plane at the other, and the barriers are the mean of the two. Those planes leave no charge even where the cations' valences differ, so any electron gas is left out.", "definitions": "The barrier for electrons is the second layer's conduction edge less the first's, and that for holes is the first's valence edge less the second's. Of the four methods, the last is the result, and the only one that the check against measurements speaks of. The substrate only sets the lattice in the plane. Strain is positive under tension, against a lattice that in an alloy is interpolated linearly between calculated ones.", "barriers_from_the_first_layer_into_the_second_eV": {"r²SCAN": {"electrons": -0.143, "holes": -0.004}, "HSE06": {"electrons": -0.151, "holes": -0.016}, "dielectric-dependent hybrid": {"electrons": -0.169, "holes": -0.045}, "that hybrid with spin–orbit coupling": {"electrons": -0.193, "holes": -0.049}}, "calculated_alignment": "between straddling and staggered, as one barrier is under 0.1 eV", "layers": [{"material": "BaZr₀.₇₅Sn₀.₂₅O₃", "is_an_ordered_model_of_an_alloy": true, "strains_along_the_cell_vectors_in_the_plane_percent": [0.44, 0.44], "principal_strains_in_the_plane_percent": [0.44, 0.44], "strain_along_the_growth_percent": -0.28, "mean_bonds_A": {"Zr–O": 2.102, "Sn–O": 2.084}, "mean_B_O_B_angles_degrees": {"in the plane": 180.0, "across the plane": 180.0}, "electronic_permittivity_r2scan": 4.38, "share_of_exact_exchange": 0.228, "orbitals_of_the_edges_r2scan": {"valence": {"O 2p": 1.0}, "conduction": {"Zr 4d": 0.997}}, "gap_eV": {"r²SCAN": 3.879, "HSE06": 4.859, "dielectric-dependent hybrid": 5.409, "that hybrid with spin–orbit coupling": 5.405}, "structure_before_relaxing_A": {"symbols": ["O", "O", "O", "O", "O", "O", "O", "O", "O", "O", "O", "O", "Zr", "Zr", "Zr", "Sn", "Ba", "Ba", "Ba", "Ba"], "cell": [[5.947, 0.0, 0.0], [0.0, 5.947, 0.0], [0.0, 0.0, 8.351017]], "positions": [[1.338075, 1.635425, -0.208789], [4.311575, 1.338075, 0.208789], [1.635425, 4.608925, -0.208789], [4.608925, 4.311575, 0.208789], [0.29733, 0.0, 2.087754], [2.67617, 2.9735, 2.087754], [1.338075, 1.635425, 4.384298], [4.311575, 1.338075, 3.966719], [1.635425, 4.608925, 4.384298], [4.608925, 4.311575, 3.966719], [-0.29733, 0.0, 6.263263], [3.27083, 2.9735, 6.263263], [0.0, 0.0, 0.0], [2.9735, 2.9735, 0.0], [0.0, 0.0, 4.175508], [2.9735, 2.9735, 4.175508], [2.9735, 0.0, 2.087754], [0.0, 2.9735, 2.087754], [2.9735, 0.0, 6.263263], [0.0, 2.9735, 6.263263]]}, "structure_after_relaxing_A": {"symbols": ["O", "O", "O", "O", "O", "O", "O", "O", "O", "O", "O", "O", "Zr", "Zr", "Zr", "Sn", "Ba", "Ba", "Ba", "Ba"], "cell": [[5.947, 0.0, 0.0], [0.0, 5.947, 0.0], [-2.9e-05, -6.5e-05, 8.349351]], "positions": [[1.487224, 1.487725, 8.34982], [4.459222, 1.48727, 0.000256], [1.487749, 4.459665, 8.349095], [4.459747, 4.45921, -0.000469], [-0.000184, -0.000579, 2.09189], [2.973655, 2.973948, 2.104308], [1.495021, 1.494842, 4.174205], [4.452108, 1.495001, 4.174452], [1.494862, 4.451933, 4.1749], [4.451949, 4.452093, 4.175146], [5.947155, 0.000513, 6.257461], [2.973316, 2.972986, 6.245044], [-0.0, -0.0, 0.0], [2.9735, 2.9735, 0.0], [-1.5e-05, -3.3e-05, 4.174676], [2.973485, 2.973467, 4.174676], [2.973508, -8e-06, 2.098771], [4e-06, 2.973567, 2.098797], [2.973462, -5.7e-05, 6.25058], [-3.3e-05, 2.973368, 6.250555]]}}, {"material": "BaZrO₃", "is_an_ordered_model_of_an_alloy": false, "strains_along_the_cell_vectors_in_the_plane_percent": [0.0, 0.0], "principal_strains_in_the_plane_percent": [0.0, 0.0], "strain_along_the_growth_percent": 0.01, "mean_bonds_A": {"Zr–O": 2.103}, "mean_B_O_B_angles_degrees": {"in the plane": 179.7, "across the plane": 179.6}, "electronic_permittivity_r2scan": 4.48, "share_of_exact_exchange": 0.223, "orbitals_of_the_edges_r2scan": {"valence": {"O 2p": 1.0}, "conduction": {"Zr 4d": 1.0}}, "gap_eV": {"r²SCAN": 3.732, "HSE06": 4.691, "dielectric-dependent hybrid": 5.195, "that hybrid with spin–orbit coupling": 5.163}, "structure_before_relaxing_A": {"symbols": ["O", "O", "O", "O", "O", "O", "O", "O", "O", "O", "O", "O", "Zr", "Zr", "Zr", "Zr", "Ba", "Ba", "Ba", "Ba"], "cell": [[5.947, 0.0, 0.0], [0.0, 5.947, 0.0], [0.0, 0.0, 8.41]], "positions": [[1.338075, 1.635425, -0.210258], [4.311575, 1.338075, 0.210258], [1.635425, 4.608925, -0.210258], [4.608925, 4.311575, 0.210258], [0.297338, 0.0, 2.1025], [2.676162, 2.9735, 2.1025], [1.338075, 1.635425, 4.415258], [4.311575, 1.338075, 3.994742], [1.635425, 4.608925, 4.415258], [4.608925, 4.311575, 3.994742], [-0.297338, 0.0, 6.3075], [3.270838, 2.9735, 6.3075], [0.0, 0.0, 0.0], [2.9735, 2.9735, 0.0], [0.0, 0.0, 4.205], [2.9735, 2.9735, 4.205], [2.9735, 0.0, 2.1025], [0.0, 2.9735, 2.1025], [2.9735, 0.0, 6.3075], [0.0, 2.9735, 6.3075]]}, "structure_after_relaxing_A": {"symbols": ["O", "O", "O", "O", "O", "O", "O", "O", "O", "O", "O", "O", "Zr", "Zr", "Zr", "Zr", "Ba", "Ba", "Ba", "Ba"], "cell": [[5.947, 0.0, 0.0], [0.0, 5.947, 0.0], [0.0, 0.0, 8.410526]], "positions": [[1.486929, 1.486549, 8.405404], [4.460429, 1.486951, 0.005122], [1.486571, 4.460049, 8.405404], [4.460071, 4.460451, 0.005122], [0.007461, -0.000198, 2.102632], [2.966039, 2.973302, 2.102632], [1.486929, 1.486549, 4.210385], [4.460429, 1.486951, 4.200141], [1.486571, 4.460049, 4.210385], [4.460071, 4.460451, 4.200141], [5.939539, 0.000198, 6.307895], [2.980961, 2.973698, 6.307895], [-0.0, -0.0, 0.0], [2.9735, 2.9735, 0.0], [-0.0, -0.0, 4.205263], [2.9735, 2.9735, 4.205263], [2.973296, -0.000427, 2.102632], [0.000204, 2.973073, 2.102632], [2.973704, 0.000427, 6.307895], [-0.000204, 2.973927, 6.307895]]}}], "superlattice": {"thicknesses_A": {"BaZr₀.₇₅Sn₀.₂₅O₃": 23.0, "BaZrO₃": 27.3}, "atoms_held": [1, 3, 6, 8, 11, 14, 17, 20, 23, 26, 29, 31, 34, 36, 39, 42, 45, 48, 51, 53, 56, 59, 63, 66, 70, 73, 76, 79, 82, 85, 89, 92, 95, 98, 102, 105, 108, 111, 115, 118], "structure_before_relaxing_A": {"symbols": ["O", "O", "O", "O", "O", "O", "O", "O", "O", "O", "O", "O", "O", "O", "O", "O", "O", "O", "O", "O", "O", "O", "O", "O", "O", "O", "O", "O", "O", "O", "O", "O", "O", "Zr", "Zr", "Zr", "Zr", "Zr", "Zr", "Zr", "Zr", "Sn", "Sn", "Sn", "Ba", "Ba", "Ba", "Ba", "Ba", "Ba", "Ba", "Ba", "Ba", "Ba", "Ba", "O", "O", "O", "O", "O", "O", "O", "O", "O", "O", "O", "O", "O", "O", "O", "O", "O", "O", "O", "O", "O", "O", "O", "O", "O", "O", "O", "O", "O", "O", "O", "O", "O", "O", "O", "O", "O", "O", "O", "Zr", "Zr", "Zr", "Zr", "Zr", "Zr", "Zr", "Zr", "Zr", "Zr", "Zr", "Zr", "Zr", "Ba", "Ba", "Ba", "Ba", "Ba", "Ba", "Ba", "Ba", "Ba", "Ba", "Ba", "Ba", "Ba"], "cell": [[5.947, 0.0, 0.0], [0.0, 5.947, 0.0], [-8e-05, -0.000179, 50.294925]], "positions": [[1.487253, 1.48779, 0.000469], [1.487224, 1.487725, 8.34982], [1.487195, 1.48766, 16.699171], [4.459193, 1.487205, 8.349607], [4.459164, 1.48714, 16.698958], [1.487698, 4.459551, 50.294669], [1.487749, 4.459665, 8.349095], [1.48772, 4.4596, 16.698446], [4.459718, 4.459145, 8.348882], [4.459689, 4.45908, 16.698233], [5.946816, 5.946421, 2.09189], [5.946787, 5.946356, 10.441241], [5.946758, 5.946291, 18.790592], [2.973655, 2.973948, 2.104308], [2.973626, 2.973883, 10.453659], [2.973597, 2.973818, 18.80301], [1.495021, 1.494842, 4.174205], [1.494992, 1.494777, 12.523556], [1.494963, 1.494712, 20.872907], [4.452108, 1.495001, 4.174452], [4.452079, 1.494936, 12.523803], [4.45205, 1.494871, 20.873154], [1.494862, 4.451933, 4.1749], [1.494833, 4.451868, 12.524251], [1.494804, 4.451803, 20.873602], [4.451949, 4.452093, 4.175146], [4.45192, 4.452028, 12.524497], [4.451891, 4.451963, 20.873848], [0.000155, 0.000513, 6.257461], [0.000126, 0.000448, 14.606812], [2.973316, 2.972986, 6.245044], [2.973287, 2.972921, 14.594395], [2.973258, 2.972856, 22.943746], [0.0, 0.0, -0.0], [5.946971, 5.946935, 8.349351], [5.946942, 5.94687, 16.698702], [2.973471, 2.973435, 8.349351], [2.973442, 2.97337, 16.698702], [5.946985, 5.946967, 4.174676], [5.946956, 5.946902, 12.524027], [5.946927, 5.946837, 20.873378], [2.973485, 2.973467, 4.174676], [2.973456, 2.973402, 12.524027], [2.973427, 2.973337, 20.873378], [2.973508, -8e-06, 2.098771], [2.973479, 5.946927, 10.448122], [2.97345, 5.946862, 18.797473], [4e-06, 2.973567, 2.098797], [5.946975, 2.973502, 10.448148], [5.946946, 2.973437, 18.797499], [2.973462, 5.946943, 6.25058], [2.973433, 5.946878, 14.599931], [5.946967, 2.973368, 6.250555], [5.946938, 2.973303, 14.599906], [5.946909, 2.973238, 22.949257], [1.486849, 1.48637, 25.058225], [1.486849, 1.48637, 33.468751], [1.486849, 1.48637, 41.879277], [4.460349, 1.486772, 25.068469], [4.460349, 1.486772, 33.478995], [4.460349, 1.486772, 41.889521], [4.460429, 1.486951, 0.005122], [1.486491, 4.45987, 25.058225], [1.486491, 4.45987, 33.468751], [1.486491, 4.45987, 41.879277], [4.459991, 4.460272, 25.068469], [4.459991, 4.460272, 33.478995], [4.459991, 4.460272, 41.889521], [4.460071, 4.460451, 0.005122], [0.007381, 5.946623, 27.165979], [0.007381, 5.946623, 35.576505], [0.007381, 5.946623, 43.987031], [2.965959, 2.973123, 27.165979], [2.965959, 2.973123, 35.576505], [2.965959, 2.973123, 43.987031], [1.486849, 1.48637, 29.273732], [1.486849, 1.48637, 37.684258], [1.486849, 1.48637, 46.094784], [4.460349, 1.486772, 29.263488], [4.460349, 1.486772, 37.674014], [4.460349, 1.486772, 46.08454], [1.486491, 4.45987, 29.273732], [1.486491, 4.45987, 37.684258], [1.486491, 4.45987, 46.094784], [4.459991, 4.460272, 29.263488], [4.459991, 4.460272, 37.674014], [4.459991, 4.460272, 46.08454], [5.939459, 1.9e-05, 22.960716], [5.939459, 1.9e-05, 31.371242], [5.939459, 1.9e-05, 39.781768], [5.939459, 1.9e-05, 48.192294], [2.980881, 2.973519, 31.371242], [2.980881, 2.973519, 39.781768], [2.980881, 2.973519, 48.192294], [5.94692, 5.946821, 25.063347], [5.94692, 5.946821, 33.473873], [5.94692, 5.946821, 41.884399], [2.97342, 2.973321, 25.063347], [2.97342, 2.973321, 33.473873], [2.97342, 2.973321, 41.884399], [2.9735, 2.9735, -0.0], [5.94692, 5.946821, 29.26861], [5.94692, 5.946821, 37.679136], [5.94692, 5.946821, 46.089662], [2.97342, 2.973321, 29.26861], [2.97342, 2.973321, 37.679136], [2.97342, 2.973321, 46.089662], [2.973216, 5.946394, 27.165979], [2.973216, 5.946394, 35.576505], [2.973216, 5.946394, 43.987031], [0.000124, 2.972894, 27.165979], [0.000124, 2.972894, 35.576505], [0.000124, 2.972894, 43.987031], [2.973624, 0.000248, 22.960716], [2.973624, 0.000248, 31.371242], [2.973624, 0.000248, 39.781768], [2.973624, 0.000248, 48.192294], [5.946716, 2.973748, 31.371242], [5.946716, 2.973748, 39.781768], [5.946716, 2.973748, 48.192294]]}, "structure_after_relaxing_A": {"symbols": ["O", "O", "O", "O", "O", "O", "O", "O", "O", "O", "O", "O", "O", "O", "O", "O", "O", "O", "O", "O", "O", "O", "O", "O", "O", "O", "O", "O", "O", "O", "O", "O", "O", "Zr", "Zr", "Zr", "Zr", "Zr", "Zr", "Zr", "Zr", "Sn", "Sn", "Sn", "Ba", "Ba", "Ba", "Ba", "Ba", "Ba", "Ba", "Ba", "Ba", "Ba", "Ba", "O", "O", "O", "O", "O", "O", "O", "O", "O", "O", "O", "O", "O", "O", "O", "O", "O", "O", "O", "O", "O", "O", "O", "O", "O", "O", "O", "O", "O", "O", "O", "O", "O", "O", "O", "O", "O", "O", "O", "Zr", "Zr", "Zr", "Zr", "Zr", "Zr", "Zr", "Zr", "Zr", "Zr", "Zr", "Zr", "Zr", "Ba", "Ba", "Ba", "Ba", "Ba", "Ba", "Ba", "Ba", "Ba", "Ba", "Ba", "Ba", "Ba"], "cell": [[5.947, 0.0, 0.0], [0.0, 5.947, 0.0], [-8e-05, -0.000179, 50.294925]], "positions": [[1.487007, 1.487518, -0.009415], [1.487224, 1.487725, 8.34982], [1.4873, 1.487433, 16.700906], [4.459193, 1.487205, 8.349607], [4.459246, 1.487211, 16.701358], [1.487247, 4.460104, 50.28513], [1.487749, 4.459665, 8.349095], [1.487553, 4.45952, 16.700359], [4.459718, 4.459145, 8.348882], [4.459492, 4.459243, 16.700797], [5.948714, 5.946853, 2.085467], [5.946787, 5.946356, 10.441241], [5.947358, 5.946487, 18.795699], [2.971693, 2.973965, 2.110155], [2.973626, 2.973883, 10.453659], [2.97248, 2.973605, 18.806318], [1.494405, 1.49446, 4.175192], [1.494992, 1.494777, 12.523556], [1.494156, 1.494091, 20.880221], [4.452453, 1.494645, 4.173577], [4.452079, 1.494936, 12.523803], [4.452153, 1.494235, 20.87812], [1.494303, 4.452591, 4.175662], [1.494833, 4.451868, 12.524251], [1.494001, 4.45232, 20.88058], [4.452349, 4.452605, 4.174079], [4.45192, 4.452028, 12.524497], [4.451993, 4.452472, 20.878468], [-0.000532, 0.000459, 6.256498], [0.000126, 0.000448, 14.606812], [2.973836, 2.973101, 6.245078], [2.973287, 2.972921, 14.594395], [2.974566, 2.972984, 22.944905], [-0.000262, 0.000202, -0.01066], [5.946971, 5.946935, 8.349351], [5.946992, 5.946865, 16.701337], [2.973471, 2.973435, 8.349351], [2.973306, 2.973333, 16.700484], [5.947158, 5.947103, 4.172644], [5.946956, 5.946902, 12.524027], [5.946786, 5.946818, 20.881196], [2.973134, 2.973558, 4.176162], [2.973456, 2.973402, 12.524027], [2.973424, 2.973318, 20.877742], [2.973437, 5.947116, 2.09829], [2.973479, 5.946927, 10.448122], [2.973438, 5.946863, 18.801584], [-0.000411, 2.97363, 2.0983], [5.946975, 2.973502, 10.448148], [5.946898, 2.973314, 18.801483], [2.97343, 5.946974, 6.250095], [2.973433, 5.946878, 14.599931], [5.94688, 2.97349, 6.25011], [5.946938, 2.973303, 14.599906], [5.94724, 2.973269, 22.956887], [1.486639, 1.48704, 25.061458], [1.486849, 1.48637, 33.468751], [1.486559, 1.486986, 41.879374], [4.459422, 1.487002, 25.065498], [4.460349, 1.486772, 33.478995], [4.459968, 1.486775, 41.888902], [4.45974, 1.487382, -0.005098], [1.486695, 4.459396, 25.061238], [1.486491, 4.45987, 33.468751], [1.486792, 4.460369, 41.879296], [4.459497, 4.45931, 25.065249], [4.459991, 4.460272, 33.478995], [4.460161, 4.460162, 41.888841], [4.459919, 4.45993, -0.005371], [0.00399, 5.946606, 27.167075], [0.007381, 5.946623, 35.576505], [0.005864, 5.946906, 43.985368], [2.968958, 2.973305, 27.154676], [2.965959, 2.973123, 35.576505], [2.96729, 2.973593, 43.988033], [1.487055, 1.486686, 29.269853], [1.486849, 1.48637, 37.684258], [1.487045, 1.486859, 46.092221], [4.459899, 1.48696, 29.262403], [4.460349, 1.486772, 37.674014], [4.4599, 1.487299, 46.085043], [1.486759, 4.459461, 29.269927], [1.486491, 4.45987, 37.684258], [1.486603, 4.459733, 46.092433], [4.459652, 4.459732, 29.262499], [4.459991, 4.460272, 37.674014], [4.459475, 4.460166, 46.085253], [5.943839, -5.3e-05, 22.96985], [5.940534, -0.000193, 31.370519], [5.939459, 1.9e-05, 39.781768], [5.942295, 0.000241, 48.185796], [2.979724, 2.973256, 31.368326], [2.980881, 2.973519, 39.781768], [2.977685, 2.97342, 48.198231], [5.946981, 5.946705, 25.066765], [5.94692, 5.946821, 33.473873], [5.946752, 5.947047, 41.883622], [2.973136, 2.97319, 25.053546], [2.97342, 2.973321, 33.473873], [2.973492, 2.973563, 41.88473], [2.973097, 2.973677, 0.003348], [5.946637, 5.946721, 29.267679], [5.94692, 5.946821, 37.679136], [5.947046, 5.947036, 46.086918], [2.973572, 2.97323, 29.264106], [2.97342, 2.973321, 37.679136], [2.97299, 2.973506, 46.091025], [2.973322, 5.946659, 27.1612], [2.973216, 5.946394, 35.576505], [2.973283, 5.946963, 43.986651], [-7.7e-05, 2.973137, 27.160953], [0.000124, 2.972894, 35.576505], [-0.000123, 2.973463, 43.986659], [2.973775, -0.000174, 22.956547], [2.97337, -0.000179, 31.369277], [2.973624, 0.000248, 39.781768], [2.973374, 2.5e-05, 48.19161], [5.946888, 2.973326, 31.369276], [5.946716, 2.973748, 39.781768], [5.946506, 2.97355, 48.191625]]}}, "run_times": ["r²SCAN relaxation of a strained layer in the DFT code, 4 runs (20 atoms): 35 to 77 s each on 16 vCPUs (AMD EPYC).", "r²SCAN bands and permittivity of a strained layer in the DFT code, 2 runs (20 atoms): 113 to 146 s each on 16 vCPUs (AMD EPYC, Intel Xeon).", "r²SCAN, HSE06, dielectric-dependent hybrid and spin–orbit levels of a strained layer in the DFT code, 2 runs (20 atoms): 157 to 299 s each on 16 vCPUs (AMD EPYC, Intel Xeon).", "r²SCAN relaxation of the superlattice (120 atoms): 228 s on 16 vCPUs (Intel Xeon)."]}